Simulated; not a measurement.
{"material": "amorphous SiO₂/largely crystalline HfO₂ with an oxide layer of 75% La and 25% Li", "family": "dipole layers between amorphous silica and largely crystalline hafnia", "design": {"dopant": "La", "codopant": "Li", "share": 25}, "added_cations_1e14_per_cm2": {"La": 5.44, "Li": 1.81}, "method": "Learned potentials made this structure. NEP89 quenched the two films, and PET-MAD relaxed them, and then, with every mass set to 25 u, melted the middle of the stack at 5000 K, held it at 3200 K for 4.5 ps, cooled it to 1400 K in 9 ps and then to 100 K, and relaxed it. r²SCAN at 500 eV (PAW, Γ point, dipole correction) then relaxed it for up to 12 steps, towards 0.12 eV/Å. Atoms tagged 0 stayed where the potentials put them, and those tagged 2 moved as one body. The undoped stacks' and crystalline oxides' values were calculated beforehand in the DFT code, with the same PAW files. A threshold shift is the vacuum step of a blank, which is the same stack with a layer of HfO₂, less this stack's.", "check_against_measurements": "This method missed its check: for six elements, differences between mean shifts were 0.32 V off, where 0.25 was allowed and predicting no change gives 0.44. That supports a large change's direction, and not its size. The other quantities are unchecked. No measured shift was compared for Li.", "limits": "There is no silicon channel, gate metal or fixed charge, and the layer was put at the interface by hand. The potentials have no explicit long-range electrostatics. PET-MAD's energies favour large dipoles more than r²SCAN's do, so it probably exaggerates differences between layers. The slab's free faces can set its gap. The melt's height is fixed by an assumed volume for each oxide, which the added thickness mostly repeats.", "note": "This is one small glass. Its step scatters from glass to glass by 0.6 to 1.2 V, depending on the layer, so only the mean of many is a prediction. A state's shares are as the DFT code divides it among the atoms, and another division would give other shares.", "zero_of_the_shifts": "The blank only adds HfO₂ to HfO₂, which should shift nothing, yet its vacuum step lies 0.26 ± 0.05 V from that of the stack with no layer, for an unknown cause. So the zero of these shifts is unsure by about that much, and those from the blank were mostly more negative than the measured ones.", "threshold_shift_of_all_cells_V": {"mean": -0.738, "standard_error": 0.068, "cells": 127, "mean_from_the_stack_with_no_layer": -0.471}, "r2SCAN": {"vacuum_step_hafnia_less_silica_eV": -0.606, "slab_gap_eV": 4.226, "highest_filled_state_shares": {"Si": 0.0, "O": 0.92, "Hf": 0.02, "Li": 0.0, "La": 0.06}, "lowest_empty_state_shares": {"Si": 0.01, "O": 0.42, "Hf": 0.54, "Li": 0.0, "La": 0.04}, "threshold_shift_V": -1.369, "largest_force_left_eV_per_angstrom": 0.286, "dopants": {"La": {"effective_coordination_number": 4.92, "oxygen_bond_angstrom": 2.372, "share_of_its_oxygens_on_Si": 0.4, "share_of_its_oxygens_on_Hf": 0.68}, "Li": {"effective_coordination_number": 3.3, "oxygen_bond_angstrom": 1.957, "share_of_its_oxygens_on_Si": 0.57, "share_of_its_oxygens_on_Hf": 0.57}}, "Si_O_Si_bridges": 41, "oxygens_on_one_Si": 14, "O_O_bonds": 0}, "structure_from_the_learned_potentials": {"cell_angstrom": [10.5, 10.5, 29.0], "elements": "Si Si O O O Si O Si Si O O Si O O Si O O O O O O Si O O Si Si Si Si O O O Si O O O O Si O Si O O O O O Si O O O Si O O Si O Si O O Si O O O Si O Si O O O O O Si O Si O O O O Hf O Hf O Hf O O Hf O Hf Hf O O Hf O O O Hf O Hf O Hf O O O Hf O Hf O Hf Hf O Hf O O O O O O O O O O O O Hf O O O O Hf Hf O O Hf O O O Hf Hf Hf O Hf O O Hf O O O O Li La O La O La O O O La O La Li O La O O", "tags": "011011000100011110110110101111011001110111111100100100111010000011000100212111112222122221121212211111221112212111212121221212121222212221112211111111111111111111", "positions_angstrom": [[5.265, 9.789, 6.132], [7.485, 5.788, 9.12], [1.058, 8.818, 14.032], [4.364, 3.748, 6.537], [8.484, 5.189, 10.232], [2.031, 9.25, 15.302], [2.082, 4.79, 7.187], [4.171, 7.804, 8.145], [0.012, 1.104, 6.859], [3.84, 9.894, 11.819], [4.382, 6.175, 7.865], [0.307, 8.926, 5.867], [2.952, 1.602, 7.342], [7.692, 2.097, 12.193], [8.898, 9.402, 10.856], [7.095, 4.529, 13.185], [7.854, 6.93, 12.038], [5.263, 8.869, 7.509], [9.836, 2.992, 10.868], [9.198, 0.453, 10.66], [6.665, 4.502, 8.658], [3.835, 8.325, 11.267], [1.797, 2.938, 9.065], [0.81, 10.486, 5.97], [8.611, 1.94, 10.858], [8.231, 9.89, 6.104], [0.211, 9.812, 13.062], [6.726, 7.672, 11.216], [3.349, 4.318, 13.549], [3.46, 2.331, 15.179], [0.596, 0.721, 8.357], [6.521, 3.226, 12.473], [3.582, 9.208, 14.923], [3.448, 6.298, 5.496], [4.139, 8.991, 5.206], [7.291, 9.222, 11.089], [2.7, 0.562, 11.595], [7.678, 2.232, 9.563], [2.056, 1.378, 8.675], [2.617, 7.534, 11.821], [9.317, 8.333, 9.687], [1.25, 0.101, 12.09], [6.531, 6.924, 9.792], [5.74, 4.382, 15.932], [9.952, 4.485, 10.224], [3.098, 1.857, 12.463], [1.498, 8.148, 5.076], [10.365, 4.466, 8.664], [3.782, 2.788, 13.629], [6.758, 9.815, 5.446], [2.825, 8.132, 7.287], [6.339, 3.135, 9.453], [8.307, 6.558, 7.957], [2.994, 7.885, 5.679], [3.986, 8.214, 9.673], [2.727, 0.71, 9.973], [6.715, 5.392, 16.741], [8.932, 0.849, 6.496], [9.852, 8.828, 12.041], [9.318, 9.075, 5.178], [3.603, 5.219, 6.757], [0.397, 2.699, 6.748], [4.455, 2.186, 7.143], [5.073, 0.924, 6.306], [5.848, 3.47, 10.974], [0.326, 5.459, 11.106], [5.297, 2.321, 8.542], [10.45, 8.149, 7.286], [1.056, 3.74, 7.857], [5.272, 7.824, 11.922], [9.045, 8.014, 8.115], [8.076, 9.159, 7.537], [2.153, 5.639, 23.864], [9.302, 1.721, 19.904], [9.148, 5.639, 23.861], [0.102, 6.607, 16.021], [5.536, 6.889, 19.99], [3.628, 6.145, 19.922], [0.397, 9.773, 18.376], [7.577, 0.64, 19.635], [9.142, 2.829, 23.92], [2.147, 0.388, 23.87], [0.399, 1.68, 23.498], [0.403, 0.427, 21.914], [3.888, 3.054, 19.672], [9.155, 9.518, 22.401], [9.153, 0.39, 23.872], [0.399, 3.153, 22.112], [3.9, 6.929, 23.496], [6.663, 0.49, 15.402], [8.098, 5.664, 15.964], [5.65, 8.078, 23.923], [7.183, 5.489, 19.872], [5.646, 0.388, 23.857], [5.979, 8.194, 18.563], [7.408, 0.421, 21.914], [2.151, 4.266, 22.393], [5.462, 1.634, 19.438], [2.497, 4.428, 20.216], [3.766, 0.606, 17.636], [2.373, 1.655, 16.819], [7.425, 9.645, 18.139], [9.146, 4.264, 22.394], [7.386, 5.675, 21.914], [9.264, 8.466, 18.507], [1.923, 8.228, 18.576], [1.605, 8.244, 16.512], [5.643, 4.268, 22.397], [2.153, 2.831, 23.921], [8.983, 4.632, 20.205], [2.15, 8.081, 23.922], [4.006, 8.746, 18.575], [2.14, 9.723, 20.183], [3.605, 3.309, 17.725], [7.405, 8.399, 22.111], [2.538, 1.63, 19.901], [5.646, 5.636, 23.875], [9.052, 9.69, 20.222], [3.888, 0.419, 21.909], [2.118, 7.223, 20.333], [5.651, 9.51, 22.393], [5.643, 2.829, 23.921], [3.008, 6.384, 18.043], [3.901, 8.395, 22.104], [7.822, 7.162, 19.018], [3.895, 1.679, 23.49], [3.991, 0.025, 19.644], [3.897, 3.143, 22.096], [7.866, 1.68, 17.757], [7.4, 6.928, 23.498], [0.403, 8.399, 22.101], [0.405, 5.676, 21.909], [7.393, 3.149, 22.102], [0.571, 0.746, 19.748], [0.403, 6.932, 23.492], [2.152, 9.517, 22.395], [3.905, 5.672, 21.912], [7.876, 6.239, 13.968], [5.81, 9.686, 20.205], [5.425, 4.355, 20.26], [7.396, 1.682, 23.492], [9.155, 8.079, 23.924], [9.86, 6.361, 14.101], [7.139, 4.518, 18.075], [9.299, 8.324, 16.498], [0.544, 6.089, 20.132], [8.825, 0.038, 15.924], [0.757, 1.93, 17.975], [3.486, 5.205, 16.159], [5.392, 2.505, 13.412], [9.493, 3.544, 18.163], [6.844, 7.842, 14.423], [0.279, 4.82, 16.776], [5.836, 6.72, 17.123], [1.664, 5.852, 12.9], [1.509, 0.245, 15.724], [5.564, 9.582, 13.974], [9.616, 6.901, 11.356], [9.673, 0.224, 13.842], [5.794, 2.088, 16.796], [0.179, 7.063, 18.493], [1.847, 6.23, 15.083]]}, "structure_after_r2SCAN": {"cell_angstrom": [10.5, 10.5, 29.0], "elements": "Si Si O O O Si O Si Si O O Si O O Si O O O O O O Si O O Si Si Si Si O O O Si O O O O Si O Si O O O O O Si O O O Si O O Si O Si O O Si O O O Si O Si O O O O O Si O Si O O O O Hf O Hf O Hf O O Hf O Hf Hf O O Hf O O O Hf O Hf O Hf O O O Hf O Hf O Hf Hf O Hf O O O O O O O O O O O O Hf O O O O Hf Hf O O Hf O O O Hf Hf Hf O Hf O O Hf O O O O Li La O La O La O O O La O La Li O La O O", "tags": "011011000100011110110110101111011001110111111100100100111010000011000100212111112222122221121212211111221112212111212121221212121222212221112211111111111111111111", "positions_angstrom": [[5.265, 9.789, 6.132], [7.529, 5.758, 9.131], [1.145, 8.293, 14.001], [4.364, 3.748, 6.537], [8.537, 5.165, 10.244], [2.129, 8.491, 15.34], [2.082, 4.79, 7.187], [4.171, 7.804, 8.145], [0.012, 1.104, 6.859], [3.8, 9.735, 11.849], [4.382, 6.175, 7.865], [0.307, 8.926, 5.867], [2.952, 1.602, 7.342], [7.763, 2.112, 12.196], [8.941, 9.329, 10.909], [6.978, 4.462, 13.256], [7.834, 6.812, 12.133], [5.263, 8.869, 7.509], [9.876, 2.91, 10.79], [9.215, 0.388, 10.727], [6.665, 4.502, 8.658], [3.85, 8.179, 11.262], [1.817, 2.941, 9.056], [0.81, 10.486, 5.97], [8.629, 1.888, 10.845], [8.231, 9.89, 6.104], [0.299, 9.475, 13.212], [6.772, 7.59, 11.26], [3.446, 4.094, 13.62], [3.502, 2.001, 15.196], [0.596, 0.721, 8.357], [6.51, 3.143, 12.488], [3.618, 8.061, 14.897], [3.448, 6.298, 5.496], [4.139, 8.991, 5.206], [7.336, 9.13, 11.149], [2.654, 0.406, 11.634], [7.675, 2.184, 9.562], [2.056, 1.378, 8.675], [2.68, 7.281, 11.738], [9.333, 8.317, 9.685], [1.279, -0.141, 12.255], [6.577, 6.876, 9.827], [5.858, 3.75, 15.972], [9.999, 4.435, 10.243], [3.065, 1.695, 12.496], [1.498, 8.148, 5.076], [10.365, 4.466, 8.664], [3.831, 2.546, 13.67], [6.758, 9.815, 5.446], [2.825, 8.132, 7.287], [6.353, 3.121, 9.458], [8.307, 6.558, 7.957], [2.994, 7.885, 5.679], [4.028, 8.207, 9.67], [2.627, 0.66, 10.018], [6.816, 4.767, 16.782], [8.932, 0.849, 6.496], [9.87, 8.681, 12.082], [9.318, 9.075, 5.178], [3.603, 5.219, 6.757], [0.397, 2.699, 6.748], [4.455, 2.186, 7.143], [5.073, 0.924, 6.306], [5.87, 3.437, 10.98], [0.376, 5.335, 11.198], [5.297, 2.321, 8.542], [10.45, 8.149, 7.286], [1.056, 3.74, 7.857], [5.298, 7.714, 11.938], [9.045, 8.014, 8.115], [8.076, 9.159, 7.537], [2.237, 4.835, 23.992], [9.421, 0.872, 20.054], [9.233, 4.835, 23.988], [-0.016, 5.837, 16.193], [5.57, 6.094, 20.072], [3.654, 5.375, 20.056], [0.468, 8.999, 18.556], [7.652, -0.159, 19.786], [9.226, 2.026, 24.048], [2.232, -0.415, 23.998], [0.484, 0.877, 23.626], [0.488, -0.377, 22.042], [3.964, 2.3, 19.797], [9.24, 8.714, 22.528], [9.238, -0.414, 24.0], [0.483, 2.35, 22.24], [3.985, 6.125, 23.624], [6.408, 0.037, 15.504], [8.093, 5.255, 15.942], [5.735, 7.275, 24.051], [7.267, 4.712, 19.984], [5.73, -0.415, 23.984], [6.03, 7.445, 18.705], [7.493, -0.382, 22.042], [2.236, 3.463, 22.52], [5.556, 0.886, 19.642], [2.56, 3.661, 20.351], [3.851, 0.072, 17.803], [2.513, 1.079, 16.852], [7.48, 8.861, 18.257], [9.23, 3.46, 22.522], [7.471, 4.871, 22.042], [9.33, 7.712, 18.653], [2.003, 7.491, 18.648], [1.605, 7.584, 16.572], [5.728, 3.465, 22.524], [2.237, 2.027, 24.049], [9.038, 3.825, 20.324], [2.235, 7.277, 24.05], [4.087, 8.095, 18.596], [2.254, 8.962, 20.294], [3.707, 2.724, 17.86], [7.49, 7.596, 22.239], [2.636, 0.887, 20.131], [5.73, 4.833, 24.002], [9.059, 8.85, 20.376], [3.973, -0.384, 22.037], [2.166, 6.486, 20.43], [5.736, 8.706, 22.521], [5.728, 2.025, 24.049], [3.087, 5.692, 18.16], [3.986, 7.592, 22.231], [7.881, 6.399, 19.159], [3.98, 0.876, 23.618], [4.086, -0.702, 19.77], [3.982, 2.339, 22.223], [7.898, 0.89, 17.935], [7.484, 6.124, 23.626], [0.488, 7.596, 22.229], [0.49, 4.872, 22.037], [7.478, 2.345, 22.229], [0.732, -0.017, 19.878], [0.488, 6.129, 23.62], [2.237, 8.713, 22.522], [3.989, 4.868, 22.04], [7.919, 6.081, 14.048], [5.879, 8.896, 20.337], [5.531, 3.564, 20.371], [7.481, 0.879, 23.62], [9.24, 7.275, 24.052], [9.865, 6.008, 14.137], [7.278, 3.86, 18.084], [9.314, 7.587, 16.659], [0.61, 5.302, 20.231], [8.483, -0.911, 15.891], [0.956, 1.158, 18.091], [3.626, 4.679, 16.2], [5.418, 2.275, 13.339], [9.556, 2.636, 18.331], [7.164, 7.882, 14.592], [-0.037, 4.031, 16.864], [5.87, 6.045, 17.187], [1.73, 5.691, 13.035], [2.014, -0.425, 15.682], [5.344, 9.242, 14.09], [9.641, 6.76, 11.493], [9.831, -0.226, 14.167], [5.892, 1.594, 17.042], [0.252, 6.297, 18.536], [1.701, 5.394, 15.289]]}, "run_times": ["melt and quench of 2 cells with the learned potential PET-MAD, 64 runs (162 atoms): 2,010 to 5,324 s each on 4 vCPUs (AMD EPYC, Intel Xeon).", "r²SCAN relaxation, 127 runs (162 atoms): 122 to 1,111 s each on 16 vCPUs (AMD EPYC, Intel Xeon).", "HSE06 single point, 4 runs (162 atoms): 418 to 564 s each on 16 vCPUs (AMD EPYC)."]}